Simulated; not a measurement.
{"formula": "Y2NiGa12", "space_group": "P4/nbm", "property": "orbital make-up of the electronic states", "method": {"name": "r²SCAN, with Löwdin's projections of the states", "program": "our DFT code", "known_error": "In our tests on 61 crystals, our DFT code and VASP agreed within 0.05 eV on a centre and 1 point on a share nine times in ten, but another choice of orbitals often changes a share by 10 to 60% of itself, and typically moves a centre by 0.1 eV, or by 0.3 for an early metal's d and 0.7 for a metal's p."}, "notes": ["Our DFT code projects the states on free atoms' orbitals, made orthogonal by Löwdin's method, and our own script averages over energy, so counts and shares are approximate.", "A shell's centre is the mean energy of the middle 80% of its filled states, over all its element's atoms, and its marks are the means around their 10% and 90% points. Its count includes its share of the bonds, so a formally empty shell has one too.", "Energies are from the Fermi level, and states are counted down to −12 eV, or −17 for Y 4d, Ga 4s and Ga 4p. A shell may have gaps between its marks, so its centre is a mean and needn't be a level. Weight in a distant band can pull a mark far out, and the centre too.", "Densities of states are of both spins, and are converged to about 5%, except beside narrow peaks and in dips. Those at the Fermi level are averaged over about 0.1 eV, so beside a steep edge they take in its tail.", "The rest of the states lies in shells that aren't named, such as most elements' outer s, or in no orbital, as between the atoms. Most metals' empty p shells aren't projected on, so their neighbours' counts and shares take in part of that weight.", "The d shell of Y is wide enough to take in part of the neighbours' states, so its weight in the filled states and at the Fermi level can be too high."], "values": {"filled_shells": {"Y 4d": {"electrons_per_atom": 2.1, "centre_eV": -2.79, "lower_mark_eV": -7.6, "upper_mark_eV": -0.6}, "Ni 3d": {"electrons_per_atom": 8.9, "centre_eV": -2.46, "lower_mark_eV": -3.7, "upper_mark_eV": -1.5}, "Ga 4s": {"electrons_per_atom": 1.0, "centre_eV": -6.85, "lower_mark_eV": -10.5, "upper_mark_eV": -2.3}, "Ga 4p": {"electrons_per_atom": 2.1, "centre_eV": -4.0, "lower_mark_eV": -9.0, "upper_mark_eV": -1.0}}, "states_at_the_fermi_level_per_eV_per_atom": 0.23, "mean_states_per_eV_per_atom_in_ranges_from_the_fermi_level": {"−1.5 to 0 eV": 0.32, "−0.3 to 0 eV": 0.21, "0 to 0.3 eV": 0.21, "0 to 1.5 eV": 0.34}, "shares_at_the_fermi_level_percent": {"Ga 4p": 51, "Y 4d": 20, "Ga 4s": 18, "Ni 3d": 8, "the rest": 4}, "states_at_the_fermi_level_per_eV_per_atom_of_its_element": {"Y 4d": 0.35, "Ni 3d": 0.27, "Ga 4s": 0.052, "Ga 4p": 0.15}}, "structure": {"origin_choice": 2, "cell": {"a": 5.957, "c": 15.162}, "sites": [["Y", "4h", 0.75, 0.25, 0.2425], ["Ni", "2c", 0.75, 0.25, 0], ["Ga", "4g", 0.25, 0.25, 0.1849], ["Ga", "4g", 0.25, 0.25, 0.3433], ["Ga", "8m", 0.0003, 0.9997, 0.0847], ["Ga", "8m", 0.0823, 0.9177, 0.5703]], "relaxed_in": "r²SCAN", "starting_structure": "a calculated one from the Alexandria database"}, "ground_state": {"method": "r²SCAN", "program": "our DFT code", "energy_above_hull_meV_per_atom": 0, "magnetic_order": "none"}, "notes_on_the_results": {"notes": ["Within 1.5 eV of the Fermi level the density of states, per eV and atom and averaged over about 0.1 eV, is highest (0.55) at +1.30 eV. Within 1.5 eV of the Fermi level it is lowest (0.17) at −0.25 eV."]}, "run_times": {"this_property": ["Our DFT code, r²SCAN single point with density of states (30 atoms, 108 k-points, 605-point k-mesh for the density of states): 2.2 min on 16 vCPUs (Intel Xeon)."]}}